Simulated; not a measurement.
{"material": "amorphous Sn₇₈Zn₁₇Hf₅ oxide", "family": "amorphous oxide semiconductors", "design": {"base": "Sn", "second": "Hf", "second_percent": 5, "third": "Zn", "third_percent": 17, "fourth": null, "fourth_percent": 0}, "nominal_atomic_percent": {"Hf": 1.77, "O": 64.66, "Sn": 27.56, "Zn": 6.01}, "method": "One cell of this glass, which learned potentials quenched from the melt and DFT then relaxed. One cell's values scatter about the glass's. Springs kept the hot anions from pairing. So fast a quench leaves more disorder than a real glass has, and the composition may really crystallise or unmix. VASP then calculated the cells in r²SCAN+rVV10 at one k-point, without spin. A cell counts as relaxed if no force is over 0.15 eV/Å. A learned potential proposes how the ions follow a strain or a field, and directions in which it slides are pinned. That can leave one cell's modulus a fifth too high. The moduli are Voigt's averages, an upper bound. Neighbours are counted within 1.32 times the cation's usual distance to its three nearest anions, and their means are over the cations. The mean bond length averages each kind of bond's median. The formation energy is from the elements' crystals and molecules, whose runs had their own cutoff and k-meshes, with no correction. The electrons' responses are plain r²SCAN's. ε∞ is from our DFT code, by perturbation theory on a 3×3×3 mesh, with the cells as VASP had relaxed them. The ions' part of κ is VASP's, with Born charges from a finite field at one k-point. The spectrum is VASP's, of independent electrons on a 3×3×3 mesh, with the empty bands raised by HSE06's shift. Tauc's line is fitted where α is 30,000 to 200,000 per cm, and no gap is given where it ends well below the cells' lowest transitions. The index is at 633 nm, from our DFT code's ε∞, with that spectrum's dispersion.", "check_against_measurements": {"summary": "Against measurements on dense films and bulk glasses of oxides and oxynitrides, this method's mean error, and its root-mean-square error in a change, were: density 1% low and 5% (45 cases); Young's modulus 18% low and 21% (29 cases); index 1% high and 3% (34 cases); dielectric constant κ 3% low and 37% (76 cases); Tauc gap 13% low and 23% (31 cases, and 1 with no value). Over amorphous materials of all sorts, they were 1% high and 2% for 50 bond lengths, and 1% high and 13% for 53 coordination numbers. No formation energy or thermal conductivity was compared. Those cases had ε∞ from VASP's finite field at one k-point, so the index and κ with our DFT code's ε∞ haven't been compared with measurements.", "properties": {"density": {"bar": "met", "least_change_taken_as_resolved": "12%"}, "Young's modulus": {"bar": "missed, with an error in a change of 21% (23% among films), against a bar of 11% and 64% for predicting no change", "least_change_taken_as_resolved": "26%"}, "refractive index": {"bar": "missed, with an error in a change of 4.1% among films, against a bar of 3.5% and 19% for predicting no change", "least_change_taken_as_resolved": "7%"}, "dielectric constant κ": {"bar": "missed, with an error in a change of 37% (45% among films), against a bar of 15% and 90% for predicting no change", "least_change_taken_as_resolved": "57%"}, "mean bond length": {"bar": "missed, with an error in a change of 2.7% among films, against a bar of 2% and 22% for predicting no change", "least_change_taken_as_resolved": "4%"}, "mean coordination number": {"bar": "missed, with an error in a change of 13% (15% among films), against a bar of 10% and 69% for predicting no change", "least_change_taken_as_resolved": "17%"}}}, "atoms_in_the_cell": {"Hf": 2, "O": 64, "Sn": 27, "Zn": 6}, "density_g_per_cm3": 6.647, "youngs_modulus_gpa": 138.542, "mean_coordination": 5.8, "mean_bond_length_angstrom": 2.064, "formation_energy_ev_per_atom": -1.85, "static_dielectric_constant": 14.859, "refractive_index": 2.113, "bulk_modulus_gpa": 118.643, "shear_modulus_gpa": 53.066, "electronic_dielectric_constant": 4.268, "hse06_gap_between_levels_at_gamma_ev": 2.347, "failures": [], "structure_from_the_learned_potential": {"cubic_cell_side_angstrom": 10.785, "positions_angstrom": {"Hf": [[7.469, 9.455, 1.346], [8.765, 0.971, 3.328]], "O": [[1.534, 2.604, 8.561], [0.99, 6.343, 0.275], [7.023, 3.451, 0.899], [5.554, 8.457, 0.336], [2.575, 8.746, 8.162], [5.742, 9.861, 2.378], [9.025, 0.2, 9.256], [1.215, 3.625, 5.804], [5.932, 9.6, 8.548], [2.667, 8.602, 10.73], [0.024, 7.949, 7.83], [8.161, 9.8, 7.051], [4.371, 2.752, 1.544], [4.749, 2.934, 4.407], [10.463, 5.136, 9.117], [9.018, 2.44, 1.979], [8.138, 9.883, 3.448], [9.291, 5.176, 0.86], [0.282, 0.073, 7.338], [7.701, 7.4, 8.104], [9.964, 2.858, 7.392], [3.976, 4.029, 6.98], [1.868, 9.452, 5.38], [2.628, 1.118, 5.779], [2.142, 5.777, 8.496], [8.322, 1.478, 5.276], [9.764, 3.703, 4.117], [2.8, 6.865, 6.153], [10.596, 0.751, 4.4], [5.827, 1.563, 6.808], [9.908, 2.653, 10.294], [3.661, 0.107, 3.218], [7.17, 2.202, 9.042], [5.515, 6.596, 6.589], [5.605, 4.999, 8.999], [9.078, 0.161, 1.221], [8.03, 8.48, 10.382], [10.024, 8.67, 5.139], [1.959, 3.249, 0.36], [6.697, 1.457, 3.267], [4.023, 5.313, 1.364], [1.234, 7.009, 4.004], [6.698, 0.547, 0.57], [3.849, 0.245, 0.368], [4.625, 7.371, 8.998], [2.733, 4.814, 4.04], [9.493, 6.128, 3.331], [5.163, 6.255, 3.848], [9.691, 8.543, 1.885], [3.435, 0.38, 8.573], [6.38, 5.951, 0.512], [7.199, 7.642, 2.392], [0.021, 5.806, 6.103], [2.109, 2.383, 3.524], [3.745, 8.028, 2.744], [10.674, 8.754, 10.13], [5.08, 9.358, 5.826], [6.806, 4.015, 6.374], [1.289, 10.199, 2.284], [7.552, 7.372, 5.243], [0.846, 4.59, 2.214], [4.458, 2.822, 9.654], [7.071, 4.284, 3.786], [1.0, 0.565, 10.269]], "Sn": [[0.602, 4.386, 7.596], [5.168, 0.958, 1.917], [3.072, 3.069, 5.347], [1.798, 0.41, 3.992], [5.707, 3.199, 7.998], [1.408, 7.509, 9.46], [4.152, 9.39, 9.566], [6.52, 2.404, 5.067], [0.022, 10.082, 0.794], [3.962, 5.976, 7.694], [6.527, 8.476, 6.773], [2.258, 10.444, 7.116], [8.791, 7.984, 3.729], [5.313, 7.019, 1.886], [10.57, 1.477, 8.758], [3.244, 6.773, 4.228], [0.22, 4.379, 0.097], [8.108, 1.926, 0.082], [5.304, 4.17, 0.208], [8.547, 4.317, 2.481], [6.524, 7.192, 9.73], [0.794, 7.702, 5.949], [2.766, 1.719, 10.005], [0.418, 5.077, 4.182], [2.732, 3.811, 2.184], [6.566, 5.628, 5.178], [9.159, 8.93, 8.714]], "Zn": [[9.685, 10.434, 5.912], [6.997, 0.466, 8.106], [5.003, 9.689, 4.072], [3.034, 9.529, 1.646], [10.255, 6.842, 1.337], [10.092, 2.469, 5.549]]}}, "structure_relaxed_by_dft": {"cubic_cell_side_angstrom": 10.754, "positions_angstrom": {"Hf": [[7.462, 9.406, 1.315], [8.767, 0.985, 3.304]], "O": [[1.546, 2.6, 8.522], [0.985, 6.319, 0.278], [7.001, 3.408, 0.897], [5.563, 8.406, 0.314], [2.583, 8.688, 8.128], [5.724, 9.812, 2.366], [9.017, 0.165, 9.219], [1.207, 3.621, 5.794], [5.91, 9.581, 8.507], [2.674, 8.572, 10.701], [0.008, 7.915, 7.814], [8.117, 9.755, 7.033], [4.375, 2.762, 1.573], [4.765, 3.025, 4.432], [10.393, 5.123, 9.091], [9.015, 2.449, 1.951], [8.117, 9.873, 3.414], [9.231, 5.163, 0.816], [0.32, 0.061, 7.305], [7.674, 7.335, 8.072], [9.915, 2.841, 7.383], [3.984, 4.046, 6.992], [1.878, 9.423, 5.335], [2.648, 1.13, 5.773], [2.108, 5.756, 8.471], [8.305, 1.439, 5.276], [9.701, 3.687, 4.109], [2.764, 6.85, 6.122], [10.575, 0.77, 4.378], [5.797, 1.575, 6.795], [9.9, 2.63, 10.256], [3.679, 0.132, 3.237], [7.187, 2.2, 9.004], [5.479, 6.57, 6.568], [5.685, 4.997, 9.034], [9.052, 0.171, 1.197], [8.026, 8.359, 10.357], [9.974, 8.667, 5.133], [1.966, 3.233, 0.352], [6.688, 1.467, 3.264], [3.97, 5.319, 1.327], [1.189, 6.998, 3.977], [6.687, 0.528, 0.566], [3.849, 0.263, 0.376], [4.623, 7.321, 8.988], [2.708, 4.816, 4.018], [9.438, 6.116, 3.308], [5.12, 6.237, 3.835], [9.645, 8.541, 1.869], [3.445, 0.357, 8.556], [6.385, 5.898, 0.598], [7.168, 7.629, 2.397], [10.746, 5.791, 6.082], [2.124, 2.388, 3.518], [3.705, 8.021, 2.726], [10.649, 8.724, 10.107], [4.997, 9.295, 5.832], [6.828, 4.027, 6.369], [1.299, 10.196, 2.276], [7.508, 7.359, 5.223], [0.808, 4.547, 2.201], [4.462, 2.831, 9.626], [7.032, 4.281, 3.758], [1.014, 0.557, 10.243]], "Sn": [[0.574, 4.376, 7.575], [5.166, 0.956, 1.921], [3.071, 3.082, 5.351], [1.81, 0.423, 3.986], [5.729, 3.217, 7.99], [1.404, 7.49, 9.442], [4.168, 9.343, 9.555], [6.52, 2.408, 5.066], [0.034, 10.057, 0.794], [3.909, 5.992, 7.657], [6.484, 8.441, 6.77], [2.305, 10.391, 7.075], [8.755, 7.975, 3.718], [5.284, 7.019, 1.893], [10.56, 1.453, 8.722], [3.197, 6.77, 4.195], [0.211, 4.359, 0.095], [8.1, 1.908, 0.071], [5.29, 4.152, 0.241], [8.498, 4.315, 2.448], [6.523, 7.047, 9.708], [0.765, 7.688, 5.928], [2.774, 1.713, 9.966], [0.378, 5.07, 4.158], [2.714, 3.813, 2.174], [6.528, 5.612, 5.153], [9.119, 8.87, 8.689]], "Zn": [[9.638, 10.433, 5.911], [6.988, 0.466, 8.069], [4.999, 9.651, 4.072], [3.04, 9.532, 1.64], [10.163, 6.84, 1.275], [10.069, 2.462, 5.542]]}}, "run_times": ["r²SCAN response to a field in our DFT code, 4 runs (99 to 102 atoms): 32 to 38 s each on one H100."]}